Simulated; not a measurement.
{"formula": "ThPo2", "space_group": "P-3m1", "property": "spin–orbit splittings at the band edges", "method": {"name": "r²SCAN with spin–orbit coupling", "program": "dft", "known_error": "In our tests on 11 semiconductors with no atom heavier than tellurium, r²SCAN's split-off energies were typically 5% under the measured ones (in Carrier and Wei, arXiv:cond-mat/0403409), while its gaps are usually too narrow, and its spin splittings have had only one test against measurement (Sakano et al., arXiv:1205.3005)."}, "notes": ["The bands, and so the gap, were made self-consistent with spin–orbit coupling, with no atom moved.", "The crystal has an inversion, which with time reversal keeps every level twofold, so no band's spins are split.", "The remaining notes are on the crystal's structure and ground state.", "Nearly all the compounds of Po from which the hull is built are copies of like elements' compounds, so a missing competing phase is likelier than usual.", "Without spin–orbit coupling, the gap in r²SCAN+rVV10 of a compound of Pb, Bi or Po can be far wider than the real one, as it is in PbTe and Bi₂Te₃.", "With spin–orbit coupling a gap in r²SCAN+rVV10 is usually too narrow, so it needn't be nearer the real one than the gap without."], "caution": "The crystal's structure or ground state is in some doubt; see the notes after the results.", "structure": {"cell": {"a": 4.548, "c": 7.044}, "sites": [["Th", "1a", 0, 0, 0], ["Po", "2d", "1/3", "2/3", 0.2659]], "relaxed_in": "r²SCAN+rVV10", "starting_structure": "a guess, made by putting other elements into another crystal's structure, with its cell estimated from like compounds, by learned potentials and a fit to DFT's volumes"}, "values": {"r²SCAN_gap_without_the_coupling_eV": 1.36, "r²SCAN_gap_with_the_coupling_eV": 0.85, "valence_top_at": "Γ", "conduction_bottom_at": "L", "valence_spin_splitting_meV": 0, "valence_spin_splitting_coefficient_α_eV_Å": 0, "conduction_spin_splitting_meV": 0, "conduction_spin_splitting_coefficient_α_eV_Å": 0}, "ground_state": {"method": "r²SCAN+rVV10", "program": "dft", "energy_above_hull_meV_per_atom": 53, "magnetic_order": "none"}, "notes_on_the_results": {"notes": ["Without the coupling, neither edge is a threefold level that lies clear of the other bands, so no split-off energy is given.", "The remaining notes are on the crystal's structure and ground state.", "The crystal lies 53 meV per atom above another structure of this formula, one built by analogy with a form of UTe₂, in space group Immm."]}, "run_times": {"this_property": ["r²SCAN single point, 2 runs (3 atoms): 3 s (100 k-points) and 4 s (384 k-points) on 4 vCPUs (AMD EPYC).", "r²SCAN single point with band energies, 4 runs (3 atoms, 100 k-points): from 5 s (bands at 52 k-points) to 7 s (bands at 68 k-points) on 4 vCPUs (AMD EPYC), summing to 23 s.", "r²SCAN+SOC single point with band energies (3 atoms, 100 k-points, with a search for the band edges over many further k-points): 27 s on 16 vCPUs (AMD EPYC).", "Together these used 9.2 vCPU-minutes."]}}